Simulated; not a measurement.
{"formula": "La2RhP", "space_group": "Amm2", "property": "optical response and colour of a metal", "method": {"name": "r²SCAN", "program": "dft", "known_error": "In our tests on 21 metals, its reflectance near 633 nm missed the measured one by 4 percentage points in the median, but by 19 to 28 in copper, TiN and AuAl₂, and in an earlier test by 38 in VN."}, "notes": ["The spectrum is that of independent particles, without local fields or spin–orbit coupling. The free electrons' damping isn't calculated, but taken as 0.1 eV. The transitions between bands are smeared by 0.1 eV, and their lifetimes, which would smooth peaks and dips, are left out.", "A reflectance is a flat surface's at normal incidence, and the colour is that of its mirror reflection in daylight. They and ε are means over polarisations. The film is free-standing and has that mean ε, and the sunlight is AM1.5G. The sphere is far smaller than the wavelength, and a value for a range is a mean over photon energy.", "r²SCAN misplaces the f levels of La, so the transitions from or to them are unreliable."], "caution": "Some of these results are doubtful; see the notes after them.", "structure": {"cell": {"a": 4.32, "b": 4.09, "c": 11.089}, "sites": [["La", "2a", 0, 0, 0], ["La", "2b", 0.5, 0, 0.2718], ["Rh", "2a", 0, 0, 0.7271], ["P", "2b", 0.5, 0, 0.5565]], "relaxed_in": "r²SCAN", "starting_structure": "a calculated one from the Alexandria database"}, "values": {"unscreened_plasma_energy_of_free_electrons_eV": null, "polarisation_of_plasmon_and_onset": "none, as they are those of the mean ε", "lowest_plasmon_eV": null, "interband_onset_eV": null, "reflectance_percent": {"450 nm": 46, "550 nm": 45, "633 nm": 48, "650 nm": 48}, "permittivity_at_633_nm": {"ε1": 5.5, "ε2": 19}, "interband_ε2": {"0.5 eV": 30, "0.75 eV": 39, "1 eV": 38, "1.25 eV": 23, "1.5 eV": 21, "2 eV": 18, "3 eV": 14, "5 eV": 9.0}, "colour_CIELAB": {"L*": 74, "a*": 2, "b*": 0, "C*": 2}, "sunlight_absorbed_by_an_opaque_piece_percent": 49, "daylight_through_a_10_nm_film_percent": 27, "width_of_hyperbolic_range_eV": 0.0, "absorption_of_a_small_sphere_in_water_um2_per_um3": {"400 to 700 nm": 14, "700 to 1350 nm": 5.2}, "mean_interband_ε2_from_800_to_2500_nm": 31}, "ground_state": {"method": "r²SCAN", "program": "dft", "energy_above_hull_meV_per_atom": 124, "magnetic_order": "none"}, "notes_on_the_results": {"notes": ["In this method it is a semimetal, whose few free carriers depend on how the Fermi level is smeared. Their plasma energy comes out about 1.5 eV (1.8 along a, 1.7 along b and 0.7 along c), which is too rough to count as a value, and the plasmon gets none either.", "Up to 8 eV, the mean ε₂ of the transitions between bands has a local peak of 42 at 0.8 eV. It is already over 1 at 0.3 eV, the lowest energy that is looked at, so no onset is given.", "At 633 nm, depending on the polarisation, it reflects 45% along a, 46% along b and 53% along c, a contrast of 7 points by the unrounded values.", "The absorption of a small sphere of it in water has no strong, clear peak between 0.5 and 5 eV, but rises to 51 μm² per μm³ by 5 eV. The sphere's plasmon needs ε₁ near −3.5 and a small ε₂.", "From 4.39 eV to 5.19 eV, ε₁ is negative for one polarisation and positive for another, and that is the widest of several such stretches. But to count as hyperbolic it has to be larger in size than ε₂ in both, and no such range is 0.05 eV wide. Within that stretch it comes nearest at 5.09 eV, where ε is −0.95 + 8.9i along a, 1.0 + 9.6i along b and −0.74 + 9.5i along c."]}, "run_times": {"this_property": ["r²SCAN single point with independent-particle optics (4 atoms, 576 k-points, 80 bands, k·p interpolation between the k-points): 88 s on 4 vCPUs (AMD EPYC)."]}}